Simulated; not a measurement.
{"material": "amorphous Zr₆₀Ti₄₀ oxide", "nominal_atomic_percent": {"O": 66.67, "Ti": 13.33, "Zr": 20.0}, "how_its_cells_were_made": "The learned potential PET-MAD-S 1.6 cooled 6 melts of about 100 atoms (starting temperature 3300 to 3900 K) at 72 to 86 K/ps, with its pressure corrected to DFT's, to 45% of their starting temperature, and then to 300 K in a few ps. VASP, in r²SCAN+rVV10 without spin, then relaxed each glass's atoms and volume at 0 K. Springs kept the hot anions from pairing. So fast a quench leaves more disorder than a real glass has, and the composition may really crystallise or unmix.", "cell": "Number 4 of 6. One cell's values scatter about the glass's.", "atoms_in_the_cell": {"O": 66, "Ti": 13, "Zr": 20}, "structure": {"method": "A learned potential's quench, last relaxed in r²SCAN+rVV10 by our DFT code.", "cubic_cell_side_angstrom": 10.654, "positions_angstrom": {"O": [[8.33, 7.04, 10.65], [7.9, 3.94, 8.33], [5.41, 9.9, 1.54], [6.84, 9.51, 8.47], [5.48, 0.02, 6.57], [0.3, 2.65, 7.27], [3.07, 2.95, 8.12], [0.69, 10.42, 6.33], [10.39, 7.69, 1.99], [4.37, 0.45, 8.69], [7.2, 2.6, 1.31], [4.54, 1.8, 1.81], [3.77, 7.24, 7.03], [1.04, 7.43, 7.28], [2.79, 4.09, 1.34], [1.97, 8.39, 4.93], [8.05, 9.8, 5.53], [0.65, 2.13, 1.8], [2.59, 1.68, 0.13], [8.27, 9.84, 0.28], [3.86, 6.33, 4.61], [1.16, 3.97, 9.6], [10.48, 4.73, 2.09], [6.83, 0.44, 3.46], [2.98, 1.49, 5.91], [5.92, 8.06, 3.48], [2.25, 7.51, 2.39], [5.62, 5.23, 7.14], [8.94, 1.14, 2.22], [2.79, 3.61, 3.95], [10.61, 8.58, 9.55], [4.83, 3.28, 10.25], [5.75, 2.49, 7.47], [2.44, 7.75, 9.71], [1.22, 0.07, 9.14], [9.9, 2.02, 10.23], [6.51, 5.55, 4.76], [0.58, 6.38, 0.1], [1.33, 5.92, 4.16], [8.05, 6.94, 8.12], [9.57, 1.16, 4.77], [7.02, 2.46, 5.29], [5.67, 6.77, 9.3], [3.33, 5.43, 9.67], [6.24, 0.91, 10.25], [1.94, 0.72, 3.71], [4.56, 6.94, 1.48], [6.47, 5.14, 0.76], [10.27, 5.47, 8.21], [0.29, 3.48, 4.72], [9.01, 4.56, 10.63], [0.38, 10.3, 1.1], [9.92, 7.03, 4.84], [9.65, 9.02, 7.41], [2.86, 9.65, 7.11], [8.64, 1.03, 7.66], [8.61, 3.47, 3.35], [2.89, 9.68, 1.15], [6.0, 8.11, 6.26], [4.55, 8.94, 9.84], [5.05, 4.56, 2.73], [10.51, 9.4, 3.91], [8.85, 5.02, 5.98], [2.03, 5.12, 6.74], [4.06, 9.81, 4.36], [8.37, 6.05, 2.63]], "Ti": [[5.58, 3.47, 1.23], [8.03, 1.82, 3.99], [9.64, 6.17, 1.11], [0.79, 1.04, 10.63], [2.41, 6.75, 5.9], [0.96, 9.35, 7.92], [0.61, 7.77, 3.7], [9.38, 10.64, 6.32], [4.11, 1.7, 7.38], [2.46, 10.29, 5.4], [3.01, 3.61, 9.96], [5.31, 6.47, 5.87], [4.24, 7.08, 10.27]], "Zr": [[4.06, 8.73, 2.57], [0.02, 0.46, 3.07], [2.98, 5.38, 2.91], [6.18, 9.7, 4.85], [6.39, 6.15, 2.72], [7.32, 5.55, 9.57], [7.06, 4.09, 6.4], [4.25, 0.23, 0.1], [9.59, 6.82, 6.87], [2.69, 2.29, 2.44], [7.15, 0.39, 1.34], [9.95, 3.47, 8.7], [9.38, 3.12, 1.41], [6.74, 0.86, 8.29], [8.53, 8.66, 9.37], [4.83, 9.01, 7.82], [9.88, 4.99, 4.11], [1.46, 6.02, 8.96], [1.71, 3.23, 6.01], [1.19, 8.4, 0.6]]}}, "density": {"method": "The volume that VASP's r²SCAN+rVV10 gave after the learned potential's quench.", "known_error": "It was 4% from the measured density (root mean square) in 45 oxide glasses and dense films.", "g_per_cm3": 4.81}, "thermal_conductivity": {"method": "Calculated by the harmonic theory of Allen and Feldman, in r²SCAN+rVV10 without spin, by our plane-wave PAW DFT code. That relaxed the cell's atoms again at its volume, to 0.003 eV/Å, and found its force constants by perturbation theory, at 500 eV and Γ. They were interpolated to 4×4×4 wavevectors, with the long-ranged forces of the Born charges. A mode's diffusivity sums its couplings to the others by the heat flux, and we gave that sum's delta function a Gaussian's standard deviation of 1.2 meV, which is four spacings of the lower half of the modes. The modes have Bose–Einstein statistics, and the structure is frozen at every temperature. Anharmonicity, the long free paths of sound waves, any electrons' heat and a film's interfaces are left out.", "known_error": "It usually reads low, and it failed its check on films. For about 55 bulk oxide glasses at room temperature, it gave a median 0.8 of the measured value, and 0.65 to 1.1 for eight in ten. About a quarter of those were measured as diffusivities, which we multiplied by our own heat capacities. For 19 oxide and nitride films the median was 0.8 too, but that range was 0.5 to 1.6, and it predicted the changes between one laboratory's films no better than assuming none. In–Zn and In–Ga–Zn oxides read 0.45 to 0.75, and no oxide of Hf or Zr could be checked. Other temperatures are nearly unchecked, and the cold values can be much lower still, as Si₃N₄'s was at 100 K.", "at_300_k_w_per_m_k": 1.01, "along_x_y_and_z_at_300_k_w_per_m_k": [0.996, 0.983, 1.05], "by_temperature_w_per_m_k": {"100 K": 0.461, "150 K": 0.671, "200 K": 0.824, "250 K": 0.932, "300 K": 1.01, "400 K": 1.11, "500 K": 1.16, "600 K": 1.19}}, "dielectric_response": {"method": "Perturbation theory in r²SCAN+rVV10 by our DFT code, on a shifted 2×2×2 mesh, with the ions' part from the harmonic modes at Γ. One soft mode can dominate that part in a cell.", "known_error": "These weren't themselves checked against measurements. In 356 oxide cells both constants were a median 2% above those of a method in VASP, whose static constant erred by about 25% against measured oxides. That one was 1.6 to 1.8 times too high for five of nine films with much La or Zr, and only 0.4 to 0.6 of the four highest measured constants, those of Nb₂O₅, SrTa₂O₆, LaLuO₃ and a bismuth borate.", "electronic_dielectric_constant": 4.95, "static_dielectric_constant": 24.5, "mean_born_charges_e": {"O": -2.61, "Ti": 5.09, "Zr": 5.3}}, "run_times": ["r²SCAN+rVV10 relaxation, perturbation theory with a field and Allen–Feldman sums in our DFT code (99 atoms): 525 s on 16 vCPUs (AMD EPYC)."]}